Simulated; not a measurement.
{"formula": "Hf5VSb2", "space_group": "I4/mcm", "property": "Mössbauer parameters", "of": {"nucleus": "121Sb"}, "method": {"name": "r²SCAN", "program": "dft", "known_error": "In our tests its isomer shifts missed 16 measured ones by 0.5 mm/s on average, and its quadrupole couplings missed 83 measured ones of various elements, three of them Sb's, by 10% in the median."}, "notes": ["The parameters are for atoms at rest. Velocities are for the γ ray of 37.13 keV. The coupling is eQVzz, for the ground level's tabulated quadrupole moment Q of −543 mb (Stone, IAEA, INDC(NDS)-0833, 2021).", "The isomer shift is against InSb, from the density at the nucleus by a straight line that is fitted to the measured shifts of 16 sites. In our tests that line put InSb itself at +0.47 mm/s, and not at zero. How well it ranks similar crystals hasn't been tested.", "Spin–orbit coupling is left out, which can move the gradients at and beside Hf and Sb. In our tests it moved some heavy elements' by next to nothing, and Bi's in Bi₂Se₃ by over half.", "Where the asymmetry is near 1, the signs and Vzz's axis say little."], "structure": {"cell": {"a": 11, "c": 5.558}, "sites": [["Hf", "4b", 0, 0.5, 0.25], ["Hf", "16k", 0.0737, 0.2052, 0], ["V", "4a", 0, 0, 0.25], ["Sb", "8h", 0.1625, 0.6625, 0]], "relaxed_in": "r²SCAN", "starting_structure": "a calculated one, made by putting other elements into a structure from the Materials Project or the Crystallography Open Database and relaxing it with the learned potential PET-OMat"}, "values": {"sites": {"Sb": {"isomer_shift_mm_per_s": 2.1, "quadrupole_coupling_mm_per_s": -6.54, "Vzz_1e21_V_per_m2": 14.9, "asymmetry": 0.81, "Vzz_axis": "along c"}}}, "ground_state": {"method": "r²SCAN", "program": "dft", "energy_above_hull_meV_per_atom": 0, "magnetic_order": "none"}, "notes_on_the_results": {"notes": ["By Löwdin's projections, Sb's valence shell holds 1.44 s and 3.71 p electrons, of which the p orbital along the axis of Vzz holds 1.20 electrons, and the two across it 1.26 each on average. These counts move charge from anions to cations, so they compare only between sites with like neighbours, and to about 0.03 electron. In our tests an imbalance of under 0.2 electron followed the gradient poorly. In a few test crystals an s electron was worth about −19 mm/s of shift, and a p electron +1."]}, "run_times": {"this_property": ["r²SCAN single point with electric field gradients, 2 runs (16 atoms): 16 s (320 k-points) and 49 s (648 k-points) on 16 vCPUs (Intel Xeon).", "r²SCAN single point (16 atoms, 320 k-points): 33 s on 16 vCPUs (Intel Xeon).", "Together these used 26 vCPU-minutes."]}}